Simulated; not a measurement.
{"formula": "HoSe2", "space_group": "P4/nmm", "property": "surface energy and work function", "of": {"face": "(1 1 1)", "termination": "Ho, with Se at 0.26 Å beneath it as cut"}, "method": {"name": "r²SCAN on a slab", "program": "our DFT code", "known_error": "In our r²SCAN tests, work functions were 0.2 eV too low on average and up to 0.7 (37 faces of 16 crystals), and five elements' mean surface energies within 21% of measurement; compounds' are untested."}, "notes": ["The surface stress is rough: in our test on one face of a metal, it went from 0.8 to 1.9 N/m with the mesh and the thickness.", "The cut breaks 16.0 Ho–Se (2.97 to 3.03 Å) and 4.0 Se–Se (2.86 Å) bonds per nm², for the two new faces together.", "The slab is bare and stoichiometric. A learned potential (PET-OMat) chose its cut and starting positions, from which r²SCAN relaxed it. A reconstruction may have been missed, and no other thickness was tried.", "The remaining notes are on the crystal's structure and ground state.", "A real form can lie above another if it is made at high pressure or temperature. DFT can also misrank two forms, as r²SCAN puts rutile above anatase, and hcp Co above bcc.", "Ho is calculated as trivalent, with its 4f electrons held in the core, so their moment and levels are left out. Its PAW file is pslibrary's, regenerated with an added f projector that was set by agreement with VASP."], "structure": {"origin_choice": 2, "cell": {"a": 4.048, "c": 8.239}, "sites": [["Ho", "2c", 0.25, 0.25, 0.2731], ["Se", "2a", 0.75, 0.25, 0], ["Se", "2c", 0.25, 0.25, 0.6303]], "relaxed_in": "r²SCAN", "starting_structure": "a calculated one from the Materials Project", "slab": {"atoms": 30, "thickness_A": 13.5, "surface_cell": {"a": 5.72, "b": 9.18, "gamma": 71.8}}}, "values": {"surface_energy_J_per_m2": 0.44, "work_function_eV": 4.73, "tensile_surface_stress_averaged_over_directions_N_per_m": 1.6, "outer_atoms_move_out_from_slab_middle_A": {"Ho": -0.36}}, "ground_state": {"method": "r²SCAN", "program": "our DFT code", "energy_above_hull_meV_per_atom": 49, "magnetic_order_without_4f_moments": "none"}, "notes_on_the_results": {"notes": ["The remaining notes are on the crystal's structure and ground state.", "Another structure of this formula, one built by analogy with a form of PmSe₂, in space group P2_1/c, lies 17 meV per atom below the crystal."]}, "run_times": {"this_property": ["The learned potential PET-OMat, first guess at the structure, which DFT may not use (6 atoms): 7 s on 4 vCPUs (AMD EPYC).", "The learned potential PET-OMat, screening and relaxations of candidate slabs, 3 runs (at most 112 atoms): from 25 s (1 face) to 2.5 min (12 faces) on 16 vCPUs, summing to 3.9 min.", "Our DFT code, r²SCAN relaxation in a fixed cell, 4 runs (cell with vacuum): from 11 s (12 atoms, 81 k-points, 4 steps) to 4.6 min (48 atoms, 20 k-points, 8 steps) on 16 vCPUs (Intel Xeon), summing to 7.1 min.", "Our DFT code, r²SCAN single point, 4 runs: from 19 s (12 atoms, 714 k-points) to 2.5 min (48 atoms, 42 k-points, cell with vacuum) on 16 vCPUs (Intel Xeon), summing to 5.3 min.", "Our DFT code, r²SCAN single point, 4 runs: from 51 s (6 atoms, 1,568 k-points) to 2.9 min (6 atoms, 1,440 k-points) on 4 vCPUs (Intel Xeon), summing to 6.1 min.", "Our DFT code, r²SCAN single point with band energies, 2 runs (cell with vacuum): 1.7 min (24 atoms, 98 k-points, bands at 26 k-points) and 3.0 min (48 atoms, 42 k-points, bands at 17 k-points) on 16 vCPUs (Intel Xeon).", "Together these used 6.0 vCPU-hours.", "These runs were for 4 cuts of its faces together."]}}